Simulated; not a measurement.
{"material": "amorphous SiO₂/largely crystalline HfO₂ with an oxide layer of 50% Ge and 50% Rb, at 3.6×10¹⁴ cations/cm²", "family": "thinner and thicker dipole layers between amorphous silica and largely crystalline hafnia", "design": {"dopant": "Rb", "codopant": "Ge", "share": 50, "cations": 4}, "added_cations_1e14_per_cm2": {"Ge": 1.81, "Rb": 1.81}, "method": "Learned potentials made this structure. NEP89 quenched the two films, and PET-MAD relaxed them, and then, with every mass set to 25 u, melted the middle of the stack at 5000 K, held it at 3200 K for 4.5 ps, cooled it to 1400 K in 9 ps and then to 100 K, and relaxed it. r²SCAN at 500 eV (PAW, Γ point, dipole correction) then relaxed it for up to 12 steps, towards 0.12 eV/Å. Atoms tagged 0 stayed where the potentials put them, and those tagged 2 moved as one body. The undoped stacks' and crystalline oxides' values were calculated beforehand in the DFT code, with the same PAW files. A threshold shift is the vacuum step of a blank, which is the same stack with a layer of HfO₂, less this stack's. The blank's layer has as many cations as this one. What HSE06 adds to the blank is taken from a blank with eight. No cell was tested for whether bonds still join the silica to the hafnia.", "check_against_measurements": "At this dose the method failed its check. With La, Al and Y, mean shifts from the blank were 0.165 V off, where predicting no shift gives 0.166, though the three came out in the measured order. From the stack with no layer, which wasn't the check's zero, they were 0.05 V off. The measured values were interpolated or scaled from other doses, and the other elements and quantities are unchecked at this one. No measured shift was compared for Ge. No measured shift was compared for Rb.", "limits": "There is no silicon channel, gate metal or fixed charge, and the layer was put at the interface by hand. The potentials have no explicit long-range electrostatics. PET-MAD's energies favour large dipoles more than r²SCAN's do, so it probably exaggerates differences between layers. The slab's free faces can set its gap. The melt's height is fixed by an assumed volume for each oxide, which the added thickness mostly repeats.", "note": "This is one small glass. Its step scatters from glass to glass by 0.6 to 1.2 V, depending on the layer, so only the mean of many is a prediction. A state's shares are as the DFT code divides it among the atoms, and another division would give other shares.", "zero_of_the_shifts": "The blank only adds HfO₂ to HfO₂, which should shift nothing, yet its vacuum step lies 0.21 ± 0.05 V from that of the stack with no layer, for an unknown cause. So the zero of these shifts is unsure by about that much, and those from the blank were mostly more negative than the measured ones.", "threshold_shift_of_all_cells_V": {"mean": -0.811, "standard_error": 0.086, "cells": 125, "mean_from_the_stack_with_no_layer": -0.596}, "r2SCAN": {"vacuum_step_hafnia_less_silica_eV": 0.596, "slab_gap_eV": 2.082, "highest_filled_state_shares": {"O": 0.95, "Si": 0.0, "Hf": 0.05, "Rb": 0.0, "Ge": 0.0}, "lowest_empty_state_shares": {"O": 0.45, "Si": 0.55, "Hf": 0.0, "Rb": 0.0, "Ge": 0.0}, "threshold_shift_V": -2.461, "largest_force_left_eV_per_angstrom": 0.315, "dopants": {"Ge": {"effective_coordination_number": 3.95, "oxygen_bond_angstrom": 1.774, "share_of_its_oxygens_on_Si": 0.38, "share_of_its_oxygens_on_Hf": 0.62}, "Rb": {"effective_coordination_number": 6.09, "oxygen_bond_angstrom": 2.964, "share_of_its_oxygens_on_Si": 0.77, "share_of_its_oxygens_on_Hf": 0.38}}, "Si_O_Si_bridges": 44, "oxygens_on_one_Si": 8, "O_O_bonds": 0}, "structure_from_the_learned_potentials": {"cell_angstrom": [10.5, 10.5, 28.0], "elements": "O Si O O Si Si O O O O O Si O Si O Si O O Si O O O O Si Si O Si O Si O Si O O O Si Si O O Si O O O Si O Si O Si Si Si O O O Si Si O O O Si O O O O O O O Si O O O O O O O O O Hf Hf O O O O O O O O Hf O O O O O O O Hf O O O O O O Hf Hf O O O O Hf O Hf Hf O O O Hf Hf O O O O Hf O O O Hf O Hf O O O Hf Hf Hf O Hf O Hf O Hf Hf Hf Hf O O Hf O O Rb Ge Ge O O O Rb", "tags": "100000110010011000101101101111001010101110010001001100001110001000001010212211122222122112221212211112211111122111121221112122222222221111221111111111111", "positions_angstrom": [[8.314, 9.461, 9.888], [5.124, 1.172, 6.484], [5.323, 3.706, 8.822], [8.865, 1.651, 6.187], [7.66, 2.62, 6.706], [10.136, 1.412, 7.157], [6.49, 1.941, 10.547], [3.773, 0.338, 10.723], [8.237, 4.099, 6.454], [4.528, 6.225, 8.828], [0.405, 8.745, 12.331], [8.641, 9.618, 8.314], [7.549, 8.554, 5.463], [3.509, 0.861, 12.256], [2.922, 2.362, 12.135], [0.167, 6.698, 8.848], [8.772, 8.165, 7.612], [3.753, 8.69, 9.289], [2.746, 10.153, 9.726], [9.89, 0.076, 8.036], [0.954, 3.104, 10.512], [4.938, 0.933, 12.997], [0.75, 8.021, 8.052], [9.991, 7.484, 11.914], [1.159, 9.665, 13.488], [2.434, 0.303, 8.348], [7.319, 8.543, 10.812], [8.355, 7.703, 11.757], [2.245, 3.626, 11.349], [3.282, 4.294, 10.245], [5.025, 7.752, 8.873], [9.002, 6.321, 5.644], [7.709, 0.589, 12.56], [10.246, 2.674, 8.186], [8.317, 3.54, 14.034], [6.013, 2.256, 9.019], [8.205, 2.102, 14.803], [3.163, 4.462, 7.425], [0.177, 1.845, 9.876], [1.718, 4.625, 12.518], [6.136, 9.211, 11.657], [3.552, 1.296, 6.104], [1.809, 5.321, 7.123], [2.612, 10.174, 12.908], [9.44, 5.14, 6.672], [1.423, 5.681, 8.676], [2.34, 0.419, 6.738], [0.566, 5.042, 13.667], [8.935, 7.883, 6.004], [7.305, 10.165, 7.59], [1.366, 8.819, 14.851], [9.911, 3.91, 13.867], [4.047, 4.688, 8.817], [1.264, 8.144, 6.503], [5.156, 1.198, 8.122], [0.493, 4.634, 6.402], [6.387, 7.635, 9.808], [7.846, 1.846, 11.528], [9.206, 1.728, 10.608], [9.471, 5.82, 8.15], [0.996, 1.225, 6.332], [10.416, 8.448, 5.599], [10.259, 6.28, 12.928], [2.024, 6.709, 6.256], [6.22, 2.295, 5.994], [6.49, 9.203, 6.541], [7.465, 2.416, 8.31], [5.609, 8.139, 7.397], [10.356, 7.029, 10.371], [2.268, 9.375, 6.216], [1.139, 0.465, 10.253], [5.518, 10.246, 5.807], [4.438, 5.161, 22.487], [0.263, 3.312, 16.933], [6.923, 10.41, 20.72], [8.398, 3.411, 22.107], [7.13, 8.997, 16.103], [0.186, 0.23, 16.663], [1.291, 5.41, 15.049], [1.673, 3.407, 20.721], [4.44, 8.659, 22.484], [6.92, 3.412, 20.724], [9.645, 3.419, 20.519], [4.441, 1.66, 22.484], [7.414, 7.102, 16.351], [5.808, 5.161, 21.014], [4.398, 10.412, 20.527], [5.534, 3.29, 16.839], [8.342, 5.51, 18.339], [1.673, 6.907, 20.723], [1.998, 1.655, 22.534], [9.693, 1.662, 22.473], [8.172, 0.206, 16.803], [0.559, 5.158, 21.006], [8.585, 9.299, 14.759], [7.252, 8.662, 22.535], [1.998, 5.155, 22.536], [0.369, 1.626, 18.901], [2.715, 3.377, 16.829], [5.609, 1.668, 18.909], [9.384, 0.519, 15.057], [0.562, 8.656, 21.004], [4.394, 6.913, 20.529], [7.993, 3.478, 17.069], [8.339, 1.686, 18.79], [0.376, 4.992, 18.89], [6.872, 1.8, 17.332], [3.14, 1.711, 18.697], [4.32, 6.695, 18.297], [0.563, 1.657, 21.003], [7.253, 1.66, 22.534], [0.327, 0.521, 13.718], [5.706, 0.032, 16.885], [9.466, 10.457, 18.448], [1.662, 1.702, 17.364], [1.998, 8.658, 22.535], [2.688, 10.219, 17.217], [6.922, 6.91, 20.725], [1.675, 10.408, 20.718], [1.471, 5.094, 17.143], [5.96, 9.235, 14.442], [5.081, 8.595, 18.762], [9.691, 5.163, 22.48], [9.43, 3.519, 18.434], [9.693, 8.659, 22.475], [8.399, 6.909, 22.108], [4.393, 3.416, 20.529], [9.646, 6.911, 20.519], [7.251, 5.16, 22.537], [3.144, 3.406, 22.113], [8.399, 10.409, 22.105], [5.81, 1.66, 21.013], [9.649, 10.411, 20.519], [3.145, 10.406, 22.11], [0.004, 6.972, 17.22], [6.842, 5.185, 16.658], [0.509, 9.026, 18.803], [4.21, 3.479, 18.336], [3.145, 6.906, 22.113], [5.811, 8.661, 21.012], [4.361, 10.468, 18.36], [8.422, 8.6, 18.368], [5.604, 5.12, 18.88], [1.318, 8.664, 16.915], [7.403, 4.661, 14.72], [7.868, 3.206, 12.43], [3.749, 7.015, 14.365], [9.22, 7.018, 18.448], [6.219, 10.236, 13.076], [5.026, 6.086, 16.568], [2.64, 7.238, 17.162], [3.004, 5.141, 18.559], [7.674, 5.07, 10.314]]}, "structure_after_r2SCAN": {"cell_angstrom": [10.5, 10.5, 28.0], "elements": "O Si O O Si Si O O O O O Si O Si O Si O O Si O O O O Si Si O Si O Si O Si O O O Si Si O O Si O O O Si O Si O Si Si Si O O O Si Si O O O Si O O O O O O O Si O O O O O O O O O Hf Hf O O O O O O O O Hf O O O O O O O Hf O O O O O O Hf Hf O O O O Hf O Hf Hf O O O Hf Hf O O O O Hf O O O Hf O Hf O O O Hf Hf Hf O Hf O Hf O Hf Hf Hf Hf O O Hf O O Rb Ge Ge O O O Rb", "tags": "100000110010011000101101101111001010101110010001001100001110001000001010212211122222122112221212211112211111122111121221112122222222221111221111111111111", "positions_angstrom": [[8.314, 9.497, 9.878], [5.124, 1.172, 6.484], [5.323, 3.706, 8.822], [8.865, 1.651, 6.187], [7.66, 2.62, 6.706], [10.136, 1.412, 7.157], [6.517, 1.998, 10.545], [3.91, 0.619, 10.501], [8.237, 4.099, 6.454], [4.528, 6.225, 8.828], [0.36, 8.861, 12.05], [8.641, 9.618, 8.314], [7.549, 8.554, 5.463], [3.583, 0.995, 12.068], [2.915, 2.463, 12.101], [0.167, 6.698, 8.848], [8.772, 8.165, 7.612], [3.753, 8.69, 9.289], [2.8, 10.236, 9.749], [9.89, 0.076, 8.036], [0.949, 3.16, 10.446], [4.919, 1.021, 12.947], [0.75, 8.021, 8.052], [9.918, 7.588, 11.835], [1.173, 9.836, 13.095], [2.434, 0.303, 8.348], [7.28, 8.631, 10.799], [8.283, 7.784, 11.751], [2.228, 3.688, 11.278], [3.29, 4.312, 10.204], [5.025, 7.752, 8.873], [9.002, 6.321, 5.644], [7.736, 0.746, 12.57], [10.246, 2.674, 8.186], [8.453, 3.81, 13.865], [6.013, 2.256, 9.019], [8.233, 2.373, 14.655], [3.163, 4.462, 7.425], [0.198, 1.872, 9.856], [1.727, 4.812, 12.302], [6.127, 9.409, 11.579], [3.552, 1.296, 6.104], [1.809, 5.321, 7.123], [2.632, 10.203, 12.394], [9.44, 5.14, 6.672], [1.423, 5.681, 8.676], [2.34, 0.419, 6.738], [0.661, 5.244, 13.497], [8.935, 7.883, 6.004], [7.305, 10.165, 7.59], [1.517, 9.076, 14.456], [10.081, 4.05, 13.746], [4.047, 4.688, 8.817], [1.264, 8.144, 6.503], [5.156, 1.198, 8.122], [0.493, 4.634, 6.402], [6.361, 7.683, 9.826], [7.901, 1.949, 11.478], [9.224, 1.719, 10.545], [9.471, 5.82, 8.15], [0.996, 1.225, 6.332], [10.416, 8.448, 5.599], [10.227, 6.422, 12.855], [2.024, 6.709, 6.256], [6.22, 2.295, 5.994], [6.49, 9.203, 6.541], [7.465, 2.416, 8.31], [5.609, 8.139, 7.397], [10.239, 7.028, 10.322], [2.268, 9.375, 6.216], [1.187, 0.542, 10.234], [5.518, 10.246, 5.807], [4.902, 5.674, 21.983], [0.681, 3.765, 16.431], [7.387, 10.922, 20.216], [8.862, 3.923, 21.602], [7.276, 9.106, 15.998], [0.403, 0.646, 16.16], [1.556, 5.77, 14.697], [2.137, 3.92, 20.217], [4.905, 9.172, 21.98], [7.384, 3.924, 20.22], [10.109, 3.931, 20.015], [4.905, 2.173, 21.98], [8.388, 7.383, 16.194], [6.272, 5.674, 20.51], [4.862, 10.925, 20.023], [5.936, 3.892, 16.366], [8.8, 5.827, 18.072], [2.137, 7.42, 20.219], [2.462, 2.168, 22.03], [10.157, 2.175, 21.969], [8.321, 0.43, 16.479], [1.024, 5.67, 20.502], [8.617, 9.476, 14.492], [7.716, 9.174, 22.031], [2.462, 5.667, 22.032], [0.766, 2.107, 18.393], [3.133, 3.83, 16.361], [6.011, 2.196, 18.384], [9.429, 0.696, 14.693], [1.027, 9.169, 20.499], [4.858, 7.425, 20.024], [8.441, 3.964, 16.569], [8.736, 2.148, 18.218], [0.874, 5.376, 18.412], [7.27, 2.27, 16.761], [3.501, 2.2, 18.204], [4.789, 7.305, 17.842], [1.027, 2.169, 20.499], [7.718, 2.172, 22.03], [0.341, 0.691, 13.281], [5.904, 0.714, 16.281], [9.803, 10.88, 17.996], [2.015, 2.163, 16.849], [2.462, 9.171, 22.03], [3.03, 10.722, 16.696], [7.386, 7.422, 20.22], [2.14, 10.92, 20.214], [1.894, 5.55, 16.736], [6.016, 9.297, 14.346], [5.669, 9.185, 18.168], [10.155, 5.675, 21.976], [9.883, 3.93, 17.962], [10.157, 9.171, 21.971], [8.863, 7.421, 21.603], [4.857, 3.928, 20.025], [10.11, 7.424, 20.014], [7.715, 5.672, 22.033], [3.608, 3.919, 21.609], [8.863, 10.921, 21.6], [6.274, 2.172, 20.508], [10.113, 10.923, 20.014], [3.609, 10.919, 21.606], [0.505, 7.394, 16.814], [7.293, 5.621, 16.44], [0.929, 9.554, 18.308], [4.601, 3.938, 17.859], [3.609, 7.419, 21.609], [6.275, 9.173, 20.508], [4.732, 11.038, 17.832], [8.786, 9.037, 18.018], [6.069, 5.679, 18.285], [1.712, 9.118, 16.498], [7.595, 5.058, 14.36], [8.02, 3.357, 12.275], [4.066, 7.254, 13.984], [9.487, 7.428, 17.736], [6.243, 10.371, 13.052], [5.895, 7.27, 16.162], [3.148, 7.778, 16.682], [3.529, 5.676, 17.997], [7.648, 5.17, 10.268]]}, "run_times": ["melt and quench of 2 cells with the learned potential PET-MAD, 64 runs (153 atoms): 1,929 to 5,661 s each on 4 vCPUs (AMD EPYC, Intel Xeon).", "r²SCAN relaxation, 128 runs (153 atoms): 96 to 841 s each on 16 vCPUs (AMD EPYC, Intel Xeon).", "HSE06 single point, 4 runs (153 atoms): 446 to 728 s each on 16 vCPUs (AMD EPYC, Intel Xeon)."]}